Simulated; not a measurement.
{"formula": "BeTe", "space_group": "F-43m", "property": "relaxed structure and ground state", "method": {"name": "r²SCAN-L", "program": "VASP 6.6.1", "in_general": "The crystal is relaxed with density functional theory in VASP, a plane-wave PAW code, using r²SCAN-L, a meta-GGA functional that takes the density's Laplacian in place of the orbitals' kinetic energy, with spin. DFT starts from a learned potential's guess (PET-MAD or PET-OMat) where that lies near the starting structure, and from the starting structure too where the guess goes far. A few collinear magnetic orders are tried wherever a moment survives, and the relaxation keeps the starting symmetry unless such an order lowers it. All this is at 0 K, for perfectly ordered crystals, without zero-point energy, spin–orbit coupling, a Hubbard U or long-range dispersion forces. VASP gives the energies, forces and stresses, and our own optimiser moves the atoms and the cell, with the stress corrected for the finite cutoff. With moments it converges badly in VASP at these settings. In our tests on 16 small magnets a tenth of its runs failed, and only four crystals had a result after four or more hours on 16 CPUs. Four elements that it doesn't take here converged in it to energies that seem too low by over 0.1 eV per atom, and a compound could do the same.", "caveats": ["Spin–orbit coupling, which is left out, may narrow this gap. In our tests on 257 tellurides, pooled over methods from PBE and r²SCAN to hybrids and G₀W₀, it took 0.2 eV off the gap in the median, and up to 0.6.", "In our tests this functional took one or more elements, which it isn't run on, to energies that seem too low by over 0.1 eV per atom. A compound could do the same."]}, "values": {"volume_Å3_per_atom": 22.61, "density_g_per_cm3": 5.02, "formation_energy_eV_per_atom": -0.447, "band_gap_eV": 2.33, "least_direct_gap_eV": 3.84, "magnetic_order": "none"}, "structure": {"cell": {"a": 5.656}, "sites": [["Be", "4a", 0, 0, 0], ["Te", "4c", 0.25, 0.25, 0.25]], "relaxed_in": "r²SCAN-L", "starting_structure": "a calculated one from the Materials Project", "before_relaxation": {"space_group": "F-43m", "cell": {"a": 5.663}, "sites": [["Be", "4a", 0, 0, 0], ["Te", "4c", 0.25, 0.25, 0.25]]}}, "notes_on_the_results": {"notes": ["Relaxed BeTe: space group F-43m, 2 atoms in the primitive cell, 22.61 Å³ per atom, 5.02 g/cm³", "Neighbours: Be has 4 Te at 2.45 Å [BeTe₄ tetrahedron]. Te has 4 Be at 2.45 Å. The shortest Be–Be distance is 4.00 Å.", "Formation energy: −0.447 eV per atom, from hcp Be (space group P6_3/mmc) and trigonal Te (space group P3_121).", "Magnetism: no moments survive from a start with parallel spins.", "Band gap (r²SCAN-L): 2.33 eV, indirect, from Γ to X. The least direct gap is 3.84 eV, at Γ. Spin–orbit coupling, which is left out, may narrow this gap. In our tests on 257 tellurides, pooled over methods from PBE and r²SCAN to hybrids and G₀W₀, it took 0.2 eV off the gap in the median, and up to 0.6."]}, "run_times": {"this_calculation": ["VASP, r²SCAN-L single point, 2 runs (2 atoms): 38 s (432 k-points) and 44 s (5×5×5 k-mesh, spin-polarised, light settings) on 4 vCPUs (AMD EPYC).", "The learned potential PET-OMat, finite-difference Hessian to precondition DFT's relaxation (2 atoms): 8 s on 4 vCPUs (AMD EPYC).", "VASP, r²SCAN-L relaxation (2 atoms, 5×5×5 k-mesh, 3 steps): 65 s on 4 vCPUs (AMD EPYC).", "VASP, r²SCAN-L single point with band energies (2 atoms, 6×6×6 k-mesh, bands at 79 k-points): 38 s on 4 vCPUs (Intel Xeon).", "Together these used 13 vCPU-minutes."]}}